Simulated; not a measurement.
{"title": "On fluorinated monoclinic ZrO₂(-111), with 18.0 F per nm², HCOOH hands one HCOO to one Zr atom, and leaves with one of the surface's halogen atoms", "sort": "barrier of a ligand exchange", "process": "A model of a step in thermal atomic layer etching. Materials and reagents are varied systematically, so this pair needn't be a known or workable etch.", "equation": "F* + HCOOH → HCOO* + HF", "notation": "A star marks what is bound to the surface. Each gas is the one written molecule, though some would condense or form dimers, as those of Al and Ga do strongly.", "surface": "fluorinated monoclinic ZrO₂(-111), with 18.0 F per nm². The reacting atom is one of the top Zr atoms, chosen for its bonds to F. It starts with 5 F and 3 O as neighbours, of which 1 F is terminal. Only paths that hand the ligand to that atom were searched.", "series": [{"series": "On fluorides and fluorinated surfaces, HCOOH hands one HCOO to a metal atom, and leaves with one of the surface's halogen atoms", "what_changes": "the surface", "here": "fluorinated monoclinic ZrO₂(-111), with 18.0 F per nm²"}, {"series": "On fluorinated monoclinic ZrO₂(-111), with 18.0 F per nm², HL hands one L to one Zr atom, and leaves with one of the surface's halogen atoms", "what_changes": "the ligand L", "here": "HCOO"}], "method": {"slab": "The slab was cut from the bulk crystal, with 3 trilayers, of which the lowest is held. Some of the top layer's O were each exchanged for two F, at places that were sought with the learned potential PET-MAD and ranked in r²SCAN+rVV10. That layer is an oxyfluoride, with about a quarter of the F below the surface. Its back has the same ending, which is held too. For this record DFT relaxed all but the 48 held atoms of the slab's 132 (Zr₃₆O₄₈F₄₈), in a periodic cell of 11.97 by 12.18 Å at 114° (1.33 nm²) that is 25 Å high.", "dft": "Plane-wave PAW DFT, with a cutoff of 570 eV (around which the plane waves fade out), the Γ point alone, Gaussian smearing of 0.02 eV and a dipole correction. Each gas is one molecule in a box, at the same cutoff. Structures were converged on r²SCAN+rVV10's own forces, to 0.03 eV/Å unless a doubt says otherwise, by our optimiser, in which a learned potential only chooses the next point. Each energy is then a single point with a search for lower electronic states, magnetic ones included. The values in HSE06-D3(BJ), rev-vdW-DF2, RPBE and ωB97M-V are such single points on r²SCAN+rVV10's structures, and not those methods' own minima or saddles. RPBE has no dispersion term, so can put a state that dispersion binds, as it does a large adsorbed molecule, far too high.", "search": "Paths were searched with the potential PET-MAD (PET-MAD-S 1.6, learned from r²SCAN without spin), with D3(BJ) added. From 30 choices of reacting atoms it relaxed 217 poses with the bonds half made, tried to climb from 36 of them to saddles, and drove the bonds from 20 other starts, and found 20 paths, repeats included. The choices were of these sorts: H goes to a terminal F of the same Zr atom; H goes to a terminal F that isn't bonded to that Zr atom; H goes to a bridging F of the same Zr atom; H goes to a bridging F that isn't bonded to that Zr atom. 3 of the lowest paths were then tried in DFT. The record gives one that runs downhill from the gas if there is one, and otherwise the lowest, preferring those without side reactions. Each saddle has a negative curvature in DFT, and was followed down on both sides. A lower path, or another reaction altogether, may exist. Any barrier between the gas and the path's start wasn't searched for in DFT. Where a path's products lie above its saddle, it was ranked mostly by their energy in the potential. The potential also searched for deeper bound states, from about 30 starts in which the ligand had already passed. In r²SCAN+rVV10, none had a rise to the products over 0.1 eV above the path's largest.", "zero_point_terms": "They are harmonic, from the vibrations of 7 atoms at and around the reacting bonds, with all the others held.", "warnings": "The optimiser's points go through the program's interface for dynamics, which can warn of a trajectory's energy whenever the search jumps to an unrelated structure. A real change of electronic state at a given structure shows against its single point, and is then listed as a doubt."}, "known_errors": ["This sort missed our check against the temperatures at which chlorosilanes begin to exchange Cl for F on fluoride powders, which tests only an order. Over 14 cases, the path's highest point over the free reagent in r²SCAN+rVV10 put 16 of 22 like pairs (73%) in the measured order, where the mark was 75% and chance gives 50%. No other reagent or sort of surface was tested. Si(CH₃)₄, which doesn't react, lay above SiCl₄ on 5 of the 5 fluorides that have both values, where the mark was 5 of 6. No single step's measured barrier was found.", "A search with twice the effort and another seed led DFT to a highest saddle or a product over 0.1 eV lower in 8 of 28 repeated cases (by up to 1.19 eV), and to another sort of outcome in 3. On bare oxides alone, it found a lower one in 4 of 7. A finer k-mesh changed 14 cases' energies by 0.003 eV on average (0.4% of their mean size), and by at most 0.01.", "Molecules and crystals passed our check of the changes between like cases, against measured or tabulated enthalpies, which include the vibrations that these energies lack. r²SCAN+rVV10's mean errors, with their shares of the enthalpies' mean size, were 0.17 eV (5%) for 19 sublimations of halides, 0.10 eV (9%) for 13 gaseous dimers and adducts, 0.31 eV (33%) for 9 gas reactions that each exchange two to four F for Cl (half of it from InF₃ alone) and 0.33 eV (35%) for 4 reactions that form gaseous acetylacetonates. In the first two groups its values mostly lie above the enthalpies. On r²SCAN+rVV10's structures the four shares were 4, 8, 50 and 52% in HSE06-D3(BJ); 11, 10, 39 and 46% in rev-vdW-DF2; 43, 42, 41 and 53% in RPBE; 4, 5, 35 and 24% in ωB97M-V.", "Energies are electronic ones, extrapolated to no smearing, with no zero-point, thermal or entropy terms and no spin–orbit coupling. They hold for this slab and coverage, and the slab's size wasn't varied for this case."], "doubts": ["Some of these results are doubtful; see the notes after them."], "reacting_bonds": {"site_and_mechanism": "H goes to a terminal F of the same Zr atom", "bonds_to_form": ["O134–Zr112", "H133–F131"], "bonds_to_break": ["H133–O134"], "bonds_free_to_break_or_stay": ["F131–Zr112"]}, "outcome": "One saddle was found on the path. The step's largest rise is from the adsorbed complex to the products apart.", "values": [{"quantity": "barrier", "definition": "The energy of the saddle less that of the adsorbed complex. The path itself starts 0.30 eV above the latter, and no barrier between those two was calculated.", "eV": {"r²SCAN+rVV10": 0.82, "HSE06-D3(BJ)": 0.93, "rev-vdW-DF2": 0.83, "RPBE": 1.06, "ωB97M-V": 0.89}, "agreement": "The slab's 4 methods with dispersion span 0.11 eV, or 13% of r²SCAN+rVV10's value.", "zero_point_term_to_add_eV": {"r²SCAN+rVV10": -0.11}}, {"quantity": "saddle's energy from the gas", "definition": "The energy of the saddle less that of the reactants apart. It's negative where the saddle lies below the gas's level.", "eV": {"r²SCAN+rVV10": -0.41, "HSE06-D3(BJ)": -0.3, "rev-vdW-DF2": -0.19, "RPBE": 0.85, "ωB97M-V": -0.35}, "agreement": "The slab's 4 methods with dispersion agree on the sign, and span 0.22 eV, or 54% of r²SCAN+rVV10's value. RPBE, without dispersion, has the opposite sign to r²SCAN+rVV10.", "zero_point_term_to_add_eV": {"r²SCAN+rVV10": -0.04}}, {"quantity": "reverse barrier", "definition": "The energy of the saddle less that of the path's end.", "eV": {"r²SCAN+rVV10": 0.01, "HSE06-D3(BJ)": 0.0, "rev-vdW-DF2": 0.0, "RPBE": -0.01, "ωB97M-V": 0.03}, "agreement": "The slab's 4 methods with dispersion span 0.03 eV.", "zero_point_term_to_add_eV": {"r²SCAN+rVV10": -0.05}}, {"quantity": "largest rise", "definition": "Each method's own largest rise from one state to a later one, between the reactants and the products, among the states that it calculated. In r²SCAN+rVV10 it's from the adsorbed complex to the products apart.", "eV": {"r²SCAN+rVV10": 1.42, "HSE06-D3(BJ)": 1.43, "rev-vdW-DF2": 1.33, "RPBE": 1.2, "ωB97M-V": 1.38}, "agreement": "The slab's 4 methods with dispersion span 0.10 eV, or 7% of r²SCAN+rVV10's value.", "zero_point_term_to_add_eV": {"r²SCAN+rVV10": -0.12}}, {"quantity": "adsorption energy", "definition": "The energy of the adsorbed complex less that of the reactants apart. It's negative where the gas binds, before it reacts. Only places near the reacting sites were searched.", "eV": {"r²SCAN+rVV10": -1.23, "HSE06-D3(BJ)": -1.23, "rev-vdW-DF2": -1.02, "RPBE": -0.21, "ωB97M-V": -1.24}, "agreement": "The slab's 4 methods with dispersion agree on the sign, and span 0.22 eV, or 18% of r²SCAN+rVV10's value. RPBE, without dispersion, has the same sign as r²SCAN+rVV10.", "zero_point_term_to_add_eV": {"r²SCAN+rVV10": 0.07}}, {"quantity": "reaction energy", "definition": "The energy of the products apart less that of the reactants apart. It's negative where the step releases energy. The surface after was relaxed from this path's end, and may not be in its lowest form.", "eV": {"r²SCAN+rVV10": 0.19, "HSE06-D3(BJ)": 0.2, "rev-vdW-DF2": 0.3, "RPBE": 0.99, "ωB97M-V": 0.14}, "agreement": "The slab's 4 methods with dispersion agree on the sign, and span 0.16 eV, or 84% of r²SCAN+rVV10's value. RPBE, without dispersion, has the same sign as r²SCAN+rVV10.", "zero_point_term_to_add_eV": {"r²SCAN+rVV10": -0.05}}, {"quantity": "reaction energy before anything leaves", "definition": "The energy of the path's end less that of the reactants apart.", "eV": {"r²SCAN+rVV10": -0.41, "HSE06-D3(BJ)": -0.31, "rev-vdW-DF2": -0.19, "RPBE": 0.87, "ωB97M-V": -0.38}, "agreement": "The slab's 4 methods with dispersion agree on the sign, and span 0.22 eV, or 54% of r²SCAN+rVV10's value. RPBE, without dispersion, has the opposite sign to r²SCAN+rVV10.", "zero_point_term_to_add_eV": {"r²SCAN+rVV10": 0.02}}, {"quantity": "desorption energy of what leaves", "definition": "The energy of the products apart less that of the path's end. It includes the surface's relaxation afterwards, and no barrier to it was searched for.", "eV": {"r²SCAN+rVV10": 0.61, "HSE06-D3(BJ)": 0.51, "rev-vdW-DF2": 0.49, "RPBE": 0.12, "ωB97M-V": 0.52}, "agreement": "The slab's 4 methods with dispersion agree on the sign, and span 0.12 eV, or 20% of r²SCAN+rVV10's value. RPBE, without dispersion, has the same sign as r²SCAN+rVV10.", "zero_point_term_to_add_eV": {"r²SCAN+rVV10": -0.06}}, {"quantity": "reaction energy once the surface has settled", "definition": "The same equation's energy, with the surface after in the lowest form that a separate search found for the ligand on that atom. It was relaxed by DFT, at a cutoff of 570 eV throughout, and no path to it was calculated. This record's doubts don't cover that form.", "eV": {"r²SCAN+rVV10": -0.42, "rev-vdW-DF2": -0.34, "RPBE": -0.08, "HSE06-D3(BJ)": -0.33, "ωB97M-V": -0.49}, "agreement": "The slab's 4 methods with dispersion agree on the sign, and span 0.16 eV, or 38% of r²SCAN+rVV10's value. RPBE, without dispersion, has the same sign as r²SCAN+rVV10."}], "rate_constants": {"about": "log₁₀ of rates in s⁻¹ over one saddle at one site, by harmonic transition-state theory. Each takes its method's energies, and r²SCAN+rVV10's quantum vibrations of the atoms that the zero-point terms cover, with those under 50 cm⁻¹ raised to that. The spread is that of the methods with dispersion. It isn't the whole error, since tunnelling, other paths, anharmonic motion and the other atoms' entropy are left out. None is given where a barrier is too low for the theory, or from a molecule that the method binds by under 3kT. They haven't been checked against measurements, and aren't rates of growth or etching.", "tables": [{"of": "From the gas over the saddle. It's for a free site and an ideal gas at 1 Torr, and holds while adsorbed molecules mostly desorb again. None is given where they would mostly fill the site. The products lie above this saddle, so the whole step can be far slower.", "rates": [{"celsius": 150, "log10_per_second": {"r²SCAN+rVV10": null, "HSE06-D3(BJ)": null, "rev-vdW-DF2": 2.4, "RPBE": -10.0, "ωB97M-V": null}}, {"celsius": 250, "log10_per_second": {"r²SCAN+rVV10": 4.1, "HSE06-D3(BJ)": 3.0, "rev-vdW-DF2": 2.0, "RPBE": -8.1, "ωB97M-V": 3.5}, "spread_in_decades": 2.1}, {"celsius": 350, "log10_per_second": {"r²SCAN+rVV10": 3.4, "HSE06-D3(BJ)": 2.6, "rev-vdW-DF2": 1.7, "RPBE": -6.7, "ωB97M-V": 3.0}, "spread_in_decades": 1.7}]}, {"of": "From the adsorbed complex over the saddle. The molecule can desorb instead, so this doesn't rank gases by how readily they react. The products lie above this saddle, so the whole step can be far slower.", "rates": [{"celsius": 150, "log10_per_second": {"r²SCAN+rVV10": 3.5, "HSE06-D3(BJ)": 2.2, "rev-vdW-DF2": 3.3, "RPBE": 0.6, "ωB97M-V": 2.6}, "spread_in_decades": 1.3}, {"celsius": 250, "log10_per_second": {"r²SCAN+rVV10": 5.1, "HSE06-D3(BJ)": 4.1, "rev-vdW-DF2": 5.0, "RPBE": 2.8, "ωB97M-V": 4.4}, "spread_in_decades": 1.0}, {"celsius": 350, "log10_per_second": {"r²SCAN+rVV10": 6.2, "HSE06-D3(BJ)": 5.4, "rev-vdW-DF2": 6.1, "RPBE": null, "ωB97M-V": 5.7}, "spread_in_decades": 0.8}]}]}, "states": {"about": "All of these are r²SCAN+rVV10's, unless a key names another method. An atom's number is its place in the cell, and a bonded neighbour is any atom within about 1.3 times the sum of the covalent radii, which at a saddle can be a mere contact. Energies count from the surface before the step, with any arriving gas far away. An imaginary wavenumber is from DFT's curvature along a direction that the optimiser's model gave, so its size is a lower limit. Stiff vibrations are the harmonic ones above 1300 cm⁻¹, of the atoms around the reacting bonds alone. A slab's gap and edges are those of the whole thin slab at its k-points, surface states and underside included, so they aren't the material's own. Where a molecule has no bound empty level, its LUMO is a state of its box. The dipole is the whole cell's, and is positive where its positive end is on top.", "in_order": [{"state": "the surface before the step", "is": "a minimum", "lengths_Å": {"F131–Zr112": 1.89}, "bonded_neighbours_Å": {"Zr112": "F131 1.89, F102 2.20, F118 2.23, F121 2.33, F117 2.41, O109 2.03, O88 2.17, O86 2.19", "F131": "Zr112 1.89"}, "bader_charges_e": {"Zr112": 2.78, "F131": -0.65}, "gap_eV": {"r²SCAN+rVV10": 4.72, "HSE06-D3(BJ)": 5.87}, "band_edges_from_the_vacuum_eV": {"r²SCAN+rVV10": {"highest_filled": -9.63, "lowest_empty": -4.91}, "HSE06-D3(BJ)": {"highest_filled": -10.51, "lowest_empty": -4.64}}, "dipole_e_Å": 0.02}, {"state": "the arriving gas", "is": "a molecule of CH₂O₂", "lengths_Å": {"H133–O134": 0.97}, "stiff_vibrations_per_cm": [1302, 1403, 1809, 3031, 3710], "bonded_neighbours_Å": {"H133": "O134 0.97", "O134": "H133 0.97, C135 1.34"}, "bader_charges_e": {"H133": 0.59, "O134": -1.15}, "homo_lumo_gap_eV": {"r²SCAN+rVV10": 6.06, "HSE06-D3(BJ)": 7.47}}, {"state": "the adsorbed complex", "is": "a minimum off the path, the lowest that was found with the gas whole, which may lie at another site", "energy_eV": -1.23, "lengths_Å": {"H133–O134": 1.0, "O136–Zr103": 2.23, "H133–F130": 1.59}, "stiff_vibrations_per_cm": [1415, 1427, 1678, 3113, 3154], "bonded_neighbours_Å": {"Zr103": "O109 1.97, O82 2.07, O136 2.23, O91 2.32, F124 2.06, F115 2.09, F94 2.14, F100 2.41", "F130": "Zr113 1.96", "H133": "O134 1.00", "O134": "H133 1.00, C135 1.29", "O136": "C135 1.23, Zr103 2.23"}, "bader_charges_e": {"Zr103": 2.77, "F130": -0.71, "H133": 0.67, "O134": -1.2, "O136": -1.27, "sum over the atoms from the gas": 0.08}, "gap_eV": {"r²SCAN+rVV10": 4.64, "HSE06-D3(BJ)": 5.83}, "dipole_e_Å": 0.39, "other_bonds_since_the_reactants": "Zr103–O136 formed, and Zr107–F125 parted"}, {"state": "the path's start", "is": "a minimum", "energy_eV": -0.93, "lengths_Å": {"O134–Zr112": 3.16, "H133–F131": 2.47, "H133–O134": 0.97, "F131–Zr112": 1.91}, "other_bonds_since_the_reactants": "Zr103–O136 formed, and Zr107–F125 parted"}, {"state": "the saddle", "is": "a saddle", "energy_eV": -0.41, "lengths_Å": {"O134–Zr112": 2.51, "H133–F131": 1.09, "H133–O134": 1.26, "F131–Zr112": 2.16}, "angles_deg": {"H133–O134–Zr112": 72, "F131–Zr112–O134": 56, "O134–H133–F131": 142, "Zr112–F131–H133": 90}, "imaginary_wavenumber_per_cm": 184, "stiff_vibrations_per_cm": [1379, 1419, 1605, 1745, 3076], "bonded_neighbours_Å": {"Zr112": "O109 2.02, O86 2.17, O88 2.19, O134 2.51, F131 2.16, F118 2.17, F102 2.19, F121 2.20, F117 2.41", "F131": "H133 1.09, Zr112 2.16", "H133": "F131 1.09", "O134": "C135 1.27, Zr112 2.51"}, "bader_charges_e": {"Zr112": 2.8, "F131": -0.72, "H133": 0.71, "O134": -1.27}, "gap_eV": {"r²SCAN+rVV10": 4.64, "HSE06-D3(BJ)": 5.8}, "dipole_e_Å": 0.48, "other_bonds_since_the_reactants": "Zr103–O136 formed, and Zr107–F125 parted"}, {"state": "the path's end", "is": "a minimum", "energy_eV": -0.41, "lengths_Å": {"O134–Zr112": 2.42, "H133–F131": 1.01, "H133–O134": 1.41, "F131–Zr112": 2.23}, "stiff_vibrations_per_cm": [1384, 1420, 1599, 2494, 3066], "bonded_neighbours_Å": {"Zr112": "O109 2.01, O86 2.17, O88 2.19, O134 2.42, F118 2.17, F102 2.20, F121 2.22, F131 2.23, F117 2.41", "F131": "H133 1.01, Zr112 2.23", "H133": "F131 1.01", "O134": "C135 1.27, Zr112 2.42"}, "bader_charges_e": {"Zr112": 2.79, "F131": -0.73, "H133": 0.74, "O134": -1.27}, "gap_eV": {"r²SCAN+rVV10": 4.59, "HSE06-D3(BJ)": 5.76}, "dipole_e_Å": 0.51, "other_bonds_since_the_reactants": "Zr103–O136 formed, and Zr107–F125 parted"}, {"state": "the surface after the step", "is": "a minimum", "lengths_Å": {"O134–Zr112": 2.11}, "stiff_vibrations_per_cm": [1372, 1410, 1571, 3071], "bonded_neighbours_Å": {"Zr112": "O109 2.01, O88 2.08, O86 2.11, O134 2.11, F102 2.19, F118 2.23, F117 2.33, F121 2.44", "O134": "C135 1.27, Zr112 2.11"}, "bader_charges_e": {"Zr112": 2.76, "O134": -1.23}, "gap_eV": {"r²SCAN+rVV10": 4.51, "HSE06-D3(BJ)": 5.69}, "band_edges_from_the_vacuum_eV": {"r²SCAN+rVV10": {"highest_filled": -8.85, "lowest_empty": -4.33}, "HSE06-D3(BJ)": {"highest_filled": -9.72, "lowest_empty": -4.03}}, "dipole_e_Å": 0.47, "other_bonds_since_the_reactants": "Zr103–O136 formed"}, {"state": "the leaving gas", "is": "a molecule of HF", "lengths_Å": {"H133–F131": 0.92}, "stiff_vibrations_per_cm": [4093], "bonded_neighbours_Å": {"F131": "H133 0.92", "H133": "F131 0.92"}, "bader_charges_e": {"F131": -0.72, "H133": 0.72}, "homo_lumo_gap_eV": {"r²SCAN+rVV10": 9.74, "HSE06-D3(BJ)": 10.74}}]}, "structures": {"about": "Positions in Å of the reacting groups and the atoms that hold them, with the vacuum along +z. The minima and saddles are r²SCAN+rVV10's. The slab is periodic in its plane, so two bonded atoms may be printed a cell apart.", "the path's start": "Zr103 -1.76 -0.36 14.75; Zr112 -1.39 3.42 15.12; F131 -1.00 4.02 16.89; H133 -1.89 2.27 18.38; O134 -1.77 1.60 17.68; C135 -2.59 0.58 17.78; O136 -2.62 -0.27 16.91; H137 -3.23 0.52 18.66", "the saddle": "Zr103 -1.77 -0.36 14.77; Zr112 -1.41 3.35 15.11; F131 -1.03 4.15 17.08; H133 -1.30 3.19 17.53; O134 -1.60 2.00 17.22; C135 -2.21 0.96 17.61; O136 -2.44 -0.01 16.87; H137 -2.54 0.91 18.65", "the path's end": "Zr103 -1.77 -0.36 14.77; Zr112 -1.42 3.34 15.11; F131 -0.94 4.27 17.09; H133 -1.22 3.42 17.56; O134 -1.66 2.13 17.19; C135 -2.18 1.04 17.58; O136 -2.38 0.05 16.85; H137 -2.46 0.96 18.64"}, "notes_on_the_results": {"doubts": ["This path leaves the surface 0.61 eV above its lowest form, so its reaction energy, and any rise to its products, overstate what the exchange has to cost."]}, "run_times": ["search for a molecule's low forms with the learned potential OrbMol-v2, 2 runs (2 to 5 atoms): 11 to 16 s each on 8 vCPUs (AMD EPYC).", "search for the step's paths with the learned potential PET-MAD and D3(BJ) (137 atoms): 5,141 s on 16 vCPUs (AMD EPYC).", "r²SCAN+rVV10 relaxation, with the learned potential PET-MAD choosing the steps, 11 runs (132 to 137 atoms): 43 to 260 s each on 16 vCPUs (AMD EPYC, Intel Xeon).", "r²SCAN+rVV10 single point, with a search for lower electronic states, 14 runs (132 to 137 atoms): 82 to 238 s each on 16 vCPUs (AMD EPYC, AMD EPYC 9755, Intel Xeon, Intel Xeon 6975P-C, Intel Xeon Platinum 8488C).", "r²SCAN+rVV10 relaxation of a molecule in the DFT code, with the learned potential PET-MAD choosing the steps, 3 runs (2 to 5 atoms): 15 to 24 s each on 8 vCPUs (AMD EPYC, Intel Xeon).", "r²SCAN+rVV10 single point of a molecule in the DFT code, with a search for lower electronic states, 5 runs (2 to 5 atoms): 14 to 40 s each on 8 vCPUs (AMD EPYC, Intel Xeon).", "r²SCAN+rVV10 search for saddles and their ends in the DFT code, with the learned potential PET-MAD choosing the steps (137 atoms): 1,340 s on 16 vCPUs (Intel Xeon).", "rev-vdW-DF2 single point of a molecule in the DFT code, with a search for lower electronic states, 4 runs (2 to 5 atoms): 14 to 31 s each on 8 vCPUs (AMD EPYC).", "RPBE single point of a molecule in the DFT code, with a search for lower electronic states, 4 runs (2 to 5 atoms): 8 to 21 s each on 8 vCPUs (AMD EPYC).", "HSE06-D3(BJ) single point of a molecule in the DFT code, with a search for lower electronic states, 4 runs (2 to 5 atoms): 13 to 81 s each on 8 vCPUs (AMD EPYC, Intel Xeon).", "ωB97M-V single point of a molecule in the DFT code, with a search for lower electronic states, 4 runs (2 to 5 atoms): 36 to 93 s each on 8 vCPUs (AMD EPYC).", "rev-vdW-DF2 single point, with a search for lower electronic states, 3 runs (132 to 135 atoms): 43 to 123 s each on 16 vCPUs (AMD EPYC, AMD EPYC 9755).", "RPBE single point, with a search for lower electronic states, 3 runs (132 to 135 atoms): 29 to 60 s each on 16 vCPUs (AMD EPYC, Intel Xeon).", "HSE06-D3(BJ) single point, with a search for lower electronic states (132 atoms): 21 s on one H100.", "ωB97M-V single point, with a search for lower electronic states, 2 runs (132 atoms): 44 to 46 s each on one H200.", "rev-vdW-DF2 single points on 4 structures in the DFT code, with a search for lower electronic states (137 atoms): 266 s on 16 vCPUs (Intel Xeon).", "RPBE single points on 4 structures in the DFT code, with a search for lower electronic states (137 atoms): 142 s on 16 vCPUs (AMD EPYC).", "HSE06-D3(BJ) single points on 4 structures in the DFT code, with a search for lower electronic states (137 atoms): 81 s on one H100.", "ωB97M-V single points on 4 structures in the DFT code, with a search for lower electronic states (137 atoms): 235 s on one H100.", "r²SCAN+rVV10 force constants by finite differences in the DFT code, 5 runs (132 to 137 atoms): 424 to 902 s each on 16 vCPUs (AMD EPYC, Intel Xeon, Intel Xeon 6975P-C).", "r²SCAN+rVV10 force constants by finite differences in the DFT code, 2 runs (2 to 5 atoms): 41 to 152 s each on 8 vCPUs (AMD EPYC).", "search for bound states with the learned potential PET-MAD and D3(BJ) (137 atoms): 441 s on 16 vCPUs (AMD EPYC).", "HSE06-D3(BJ) single point, with a search for lower electronic states (132 atoms): 19 s on one H200.", "search for low forms with the learned potential PET-MAD and D3(BJ) (135 atoms): 3,592 s on 16 vCPUs (AMD EPYC).", "HSE06-D3(BJ) single point, with a search for lower electronic states (135 atoms): 968 s on 16 vCPUs (Intel Xeon).", "ωB97M-V single point, with a search for lower electronic states (135 atoms): 2,697 s on 16 vCPUs (Intel Xeon).", "r²SCAN+rVV10 relaxation of a molecule in the DFT code, with the learned potential OrbMol-v2 choosing the steps, 2 runs (2 to 5 atoms): 12 to 16 s each on 16 vCPUs (AMD EPYC)."]}